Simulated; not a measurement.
{"formula": "Ca2Pt4CuSb3", "space_group": "P-4m2", "property": "Mössbauer parameters", "of": {"nucleus": "121Sb"}, "method": {"name": "r²SCAN", "program": "dft", "known_error": "In our tests its isomer shifts missed 16 measured ones by 0.5 mm/s on average, and its quadrupole couplings missed 83 measured ones of various elements, three of them Sb's, by 10% in the median."}, "notes": ["The parameters are for atoms at rest. Velocities are for the γ ray of 37.13 keV. The coupling is eQVzz, for the ground level's tabulated quadrupole moment Q of −543 mb (Stone, IAEA, INDC(NDS)-0833, 2021). A site's number counts its element's sites in the structure's order.", "The isomer shift is against InSb, from the density at the nucleus by a straight line that is fitted to the measured shifts of 16 sites. In our tests that line put InSb itself at +0.47 mm/s, and not at zero. How well it ranks similar crystals hasn't been tested.", "Spin–orbit coupling is left out, which can move the gradients at and beside Pt and Sb. In our tests it moved some heavy elements' by next to nothing, and Bi's in Bi₂Se₃ by over half."], "caution": "Some of these results are doubtful; see the notes after them.", "values": {"sites": {"Sb1": {"isomer_shift_mm_per_s": 1.98, "quadrupole_coupling_mm_per_s": -0.1}, "Sb2": {"isomer_shift_mm_per_s": 2.1, "quadrupole_coupling_mm_per_s": 1.22, "Vzz_1e21_V_per_m2": -2.79, "asymmetry": 0.52, "Vzz_axis": "along c (towards a neighbouring Pt)"}}, "mean_isomer_shift_mm_per_s": 2.06}, "structure": {"cell": {"a": 4.489, "c": 10.534}, "sites": [["Ca", "2g", 0, 0.5, 0.2555], ["Pt", "1a", 0, 0, 0], ["Pt", "1b", 0.5, 0.5, 0], ["Pt", "2g", 0, 0.5, 0.6229], ["Cu", "1c", 0.5, 0.5, 0.5], ["Sb", "1d", 0, 0, 0.5], ["Sb", "2g", 0, 0.5, 0.8651]], "relaxed_in": "r²SCAN", "starting_structure": "a calculated one from the Alexandria database"}, "ground_state": {"method": "r²SCAN", "program": "dft", "energy_above_hull_meV_per_atom": 63, "magnetic_order": "none"}, "notes_on_the_results": {"notes": ["At Sb1, a coarser mesh of k-points changes the quadrupole coupling by 0.04 mm/s.", "So its gradient, in 10²¹ V/m², isn't given as a value: Vzz = +0.24 along c and η = 0.", "By Löwdin's projections, Sb1's valence shell holds 1.58 s and 3.70 p electrons, of which the p orbital along the axis of Vzz holds 1.22 electrons, and the two across it 1.24 each on average; Sb2's valence shell holds 1.58 s and 3.56 p electrons, of which the p orbital along the axis of Vzz holds 1.15 electrons, and the two across it 1.20 each on average. These counts move charge from anions to cations, so they compare only between sites with like neighbours, and to about 0.03 electron. In our tests an imbalance of under 0.2 electron followed the gradient poorly. In a few test crystals an s electron was worth about −19 mm/s of shift, and a p electron +1."]}, "run_times": {"this_property": ["r²SCAN single point with electric field gradients (10 atoms, 1,960 k-points): 30 s on 16 vCPUs (AMD EPYC).", "r²SCAN single point with electric field gradients (10 atoms, 864 k-points): 80 s on 4 vCPUs (Intel Xeon).", "r²SCAN single point (10 atoms, 432 k-points): 63 s on 4 vCPUs (Intel Xeon).", "Together these used 18 vCPU-minutes."]}}